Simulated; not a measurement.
{"formula": "Tb5Au2Bi", "space_group": "I4/mcm", "property": "optical response and colour of a metal", "method": {"name": "r²SCAN", "program": "our DFT code", "known_error": "In our tests on 21 metals, its reflectance near 633 nm missed the measured one by 4 percentage points in the median, but by 19 to 28 in copper, TiN and AuAl₂, and in an earlier test by 38 in VN."}, "notes": ["The spectrum is that of independent particles, without local fields or spin–orbit coupling. The free electrons' damping isn't calculated, but taken as 0.1 eV. The transitions between bands are smeared by 0.1 eV, and their lifetimes, which would smooth peaks and dips, are left out.", "A reflectance is a flat surface's at normal incidence, and the colour is that of its mirror reflection in daylight. They and ε are means over polarisations. The film is free-standing and has that mean ε, and the sunlight is AM1.5G. The sphere is far smaller than the wavelength, and a value for a range is a mean over photon energy.", "r²SCAN puts the filled d bands of Au too high, so any transitions from them begin too low, in a true metal by some tenths of an eV. The 4f electrons of Tb are held in the core, so every transition from or to them is missing.", "The lowest plasmon is taken as the first energy at which ε₁ rises through zero with an ε₂ under 2, or under 5 if that zero is sharp. The strongest peak of energy loss can lie far higher. Over 8 eV ε₁ often grazes zero, so the plasmon can be many eV wide, and another zero could have counted. Its energy hasn't been tested against measurement.", "The remaining notes are on the crystal's structure and ground state.", "Tb is calculated as trivalent, with its 4f electrons held in the core, so their moment and levels are left out. Its PAW file is pslibrary's, regenerated with an added f projector that was set by agreement with VASP.", "The ground state's values with spin–orbit coupling are our DFT code's without it, plus the changes that VASP finds in r²SCAN, since our DFT code can't add it with our PAW files that hold 4f electrons in the core."], "structure": {"cell": {"a": 8.133, "c": 13.115}, "sites": [["Tb", "4c", 0, 0, 0], ["Tb", "16l", 0.1539, 0.6539, 0.1403], ["Au", "8h", 0.3621, 0.8621, 0], ["Bi", "4a", 0, 0, 0.25]], "relaxed_in": "r²SCAN", "starting_structure": "a calculated one from the Materials Project"}, "values": {"unscreened_plasma_energy_of_free_electrons_eV": 2.29, "least_unscreened_plasma_energy_over_polarisations_eV": 2.15, "polarisation_of_plasmon_and_onset": "along c", "lowest_plasmon_eV": 13.2, "interband_onset_eV": null, "reflectance_percent": {"450 nm": 37, "550 nm": 44, "633 nm": 49, "650 nm": 50}, "permittivity_at_633_nm": {"ε1": -2.0, "ε2": 12}, "interband_ε2": {"0.5 eV": 53, "0.75 eV": 46, "1 eV": 36, "1.25 eV": 26, "1.5 eV": 20, "2 eV": 12, "3 eV": 9.1, "5 eV": 7.7}, "plasmonic_quality_−ε1/ε2_at_633_nm": 0.16, "colour_CIELAB": {"L*": 73, "a*": 2, "b*": 9, "C*": 9}, "sunlight_absorbed_by_an_opaque_piece_percent": 47, "daylight_through_a_10_nm_film_percent": 39, "width_of_hyperbolic_range_eV": 0.0, "absorption_of_a_small_sphere_in_water_um2_per_um3": {"400 to 700 nm": 22, "700 to 1350 nm": 6.5}, "mean_interband_ε2_from_800_to_2500_nm": 35}, "ground_state": {"method": "r²SCAN", "program": "our DFT code", "energy_above_hull_meV_per_atom": 12, "magnetic_order_without_4f_moments": "none"}, "notes_on_the_results": {"notes": ["The free electrons' plasma energy is 2.29 eV (2.1 across c and 2.6 along c). The plasmon is given for light polarised along c, where the crystal conducts best. That polarisation's ε₁ first rises through zero at 0.42 eV, but with an ε₂ of 77 that is too damped to count as a plasmon. The lowest zero that is sharp, or has little loss, is the plasmon at 13.20 eV.", "For light polarised along c, the ε₂ of the transitions between bands is already over 1 at 0.3 eV, the lowest energy that is looked at, so no onset is given. A clear window, in which it stays under 1 just above the plasmon, is looked for only where the plasmon lies under 5 eV.", "At 633 nm, depending on the polarisation, it reflects 46% across c and 54% along c, a contrast of 8 points.", "The absorption of a small sphere of it in water has no strong, clear peak between 0.5 and 5 eV, but rises to 54 μm² per μm³ by 5 eV. The sphere's plasmon needs ε₁ near −3.5 and a small ε₂.", "From 5.00 eV to 5.63 eV, ε₁ is negative for one polarisation and positive for another, and that is the widest of several such stretches. But to count as hyperbolic it has to be larger in size than ε₂ in both, and no such range is 0.05 eV wide. Within that stretch it comes nearest at 5.23 eV, where ε is 0.99 + 7.8i across c and −0.89 + 7.2i along c."]}, "run_times": {"this_property": ["Our DFT code, r²SCAN single point with independent-particle optics (16 atoms, 144 k-points, 36-point k-mesh for the optics, 278 bands, k·p interpolation between the k-points): 3.9 min on 4 vCPUs (AMD EPYC)."]}}